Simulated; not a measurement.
{"formula": "C22H26CuF6N6O2Si", "space_group": "P-1", "property": "relaxed structure and formation energy", "method": {"name": "r²SCAN+rVV10", "program": "dft", "known_error": "On molecular and organic crystals with hydrogen in our tests, none with a Hubbard U, it put 14 formation energies 0.1 eV per atom below their measured enthalpies, and made volumes 5% too small, on average. Its competing phases and elements may have used any of our builds. Put on one zero, their energies agreed within 0.13 meV per atom in nine of ten, but about one magnetic run in fifty ended in another state."}, "notes": ["The hull is built from a list of measured and predicted phases of these elements, in the same method. Most of those were relaxed by a learned potential and then loosely by DFT, which in a few left the potential's cell as it was.", "In our tests the cohesive energies of 22 transition metals missed by 0.4 eV per atom on average, and a compound carries its elements' errors in proportion.", "The formation energy leaves out zero-point energy, which matters with so much hydrogen, and in our tests those of compounds rich in N–H bonds lay 0.06 to 0.19 eV per atom below their measured enthalpies.", "The cohesive energy is relative to free atoms, and not to free molecules.", "An organic compound can lie far above the hull and still keep, since its bonds change only over high barriers.", "The groups are judged by their atoms' distances, and leave out bonds to metals.", "A label such as N1 counts that element's sites, in the structure's order.", "Our list of phases has no other structure of this formula, so none was compared.", "Without a U, the gap in r²SCAN+rVV10 of a compound with moments on an open d shell can be several times too narrow.", "r²SCAN+rVV10 can choose the wrong magnetic order, or give one to a crystal that really has none."], "caution": "Some of these results are doubtful; see the notes after them.", "values": {"formation_energy_eV_per_atom": -0.487, "energy_above_hull_meV_per_atom": 207, "cohesive_energy_eV_per_atom": 4.85, "band_gap_eV": 1.85, "gap_is_direct": false, "least_direct_gap_eV": 1.96, "density_g_per_cm3": 1.75, "volume_Å3_per_atom": 9.06, "magnetic_order": "ferromagnetic", "kind_of_order_is_decided_in_this_method": false, "net_moment_μB_per_formula_unit": 1.0, "covalent_groups_of_non_metals_per_formula_unit": {"C10H9N3": 2, "CH4O": 2, "SiF6": 1}, "dimensions_of_bonding": 0, "is_polar": false, "nearest_neighbours_Å": {"H–O": 0.98, "N–H": 1.02, "H–C": 1.08, "N–C": 1.34, "Si–F": 1.68, "N–Cu": 1.99}, "neighbours": {"N1 and N2": "2 C at 1.34 to 1.35 Å (118 to 119° apart) and 1 Cu at 1.99 to 2.00 Å", "N3": "1 H at 1.02 Å and 2 C at 1.37 Å (C–N–C 127°)", "H1, H2, H3, H4, H5, H6, H8, H10, H11, H12 and H13": "1 C at 1.08 to 1.09 Å", "H7": "1 O at 0.98 Å, facing 1 F at 1.79 Å (O–H···F 175°)", "H9": "1 N at 1.02 Å, facing 1 F at 1.71 Å (N–H···F 161°)", "Cu": "4 N (2 at 1.99 and 2 at 2.00 Å) and 2 O at 2.48 Å [CuN₄O₂ octahedron, uneven bonds, angles 86 to 94°]", "Si": "6 F (2 at 1.68, 2 at 1.70 and 2 at 1.71 Å) [SiF₆ octahedron]", "C1": "3 H at 1.09 Å and 1 O at 1.42 Å", "C2 and C7": "1 H at 1.08 Å, 1 N at 1.35 Å and 1 C at 1.37 Å (N–C–C 123°)", "C3, C5, C6, C9, C10 and C11": "1 H at 1.08 to 1.09 Å and 2 C at 1.37 to 1.41 Å (C–C–C 118 to 120°)", "C4 and C8": "2 N at 1.34 to 1.37 Å and 1 C at 1.41 Å", "O": "1 H at 0.98 Å, 1 C at 1.42 Å and 1 Cu at 2.48 Å (C–O–Cu 131°)", "F1, F2 and F3": "1 Si at 1.68 to 1.71 Å"}, "lowest_mixture_of_other_formulas": [{"formula": "NH4F", "space_group": "P-43m", "share_of_atoms": 0.562, "formation_energy_eV_per_atom": -0.962, "structure_is_from": "our own calculations"}, {"formula": "C", "share_of_atoms": 0.336}, {"formula": "SiO2", "space_group": "P3_221", "share_of_atoms": 0.047, "formation_energy_eV_per_atom": -3.055, "structure_is_from": "the Materials Project"}, {"formula": "CH4", "space_group": "I-43m", "share_of_atoms": 0.039, "formation_energy_eV_per_atom": -0.258, "structure_is_from": "the Materials Project"}, {"formula": "Cu", "share_of_atoms": 0.016}], "energy_above_that_mixture_meV_per_atom": 207}, "structure": {"cell": {"a": 7.884, "b": 8.312, "c": 9.763, "alpha": 112.2, "beta": 90.78, "gamma": 100.58}, "sites": [["N", "2i", 0.1255, 0.0559, 0.8413], ["N", "2i", 0.2063, 0.908, 0.0335], ["N", "2i", 0.2421, 0.7994, 0.7785], ["H", "2i", -0.0004, 0.4581, 0.1584], ["H", "2i", 0.0372, 0.4783, 0.3447], ["H", "2i", 0.0604, 0.3007, 0.9018], ["H", "2i", 0.1612, 0.3473, 0.6742], ["H", "2i", 0.2045, 0.5707, 0.2596], ["H", "2i", 0.2002, 0.0169, 0.2598], ["H", "2i", 0.25, 0.3024, 0.2466], ["H", "2i", 0.2754, 0.1093, 0.4841], ["H", "2i", 0.2873, 0.7044, 0.694], ["H", "2i", 0.3024, 0.8364, 0.5314], ["H", "2i", 0.4118, 0.852, 0.3113], ["H", "2i", 0.4478, 0.6185, 0.8397], ["H", "2i", 0.47, 0.3576, 0.9031], ["Cu", "1a", 0, 0, 0], ["Si", "1h", 0.5, 0.5, 0.5], ["C", "2i", 0.0962, 0.4599, 0.2405], ["C", "2i", 0.1141, 0.2022, 0.8157], ["C", "2i", 0.1666, 0.2264, 0.69], ["C", "2i", 0.2003, 0.933, 0.7437], ["C", "2i", 0.2304, 0.0906, 0.5824], ["C", "2i", 0.246, 0.9418, 0.6076], ["C", "2i", 0.2585, 0.9266, 0.1714], ["C", "2i", 0.2794, 0.8051, 0.9179], ["C", "2i", 0.3747, 0.8357, 0.1992], ["C", "2i", 0.3946, 0.7027, 0.9364], ["C", "2i", 0.4405, 0.7181, 0.0781], ["O", "2i", 0.1514, 0.2951, 0.1816], ["F", "2i", 0.2933, 0.5138, 0.5436], ["F", "2i", 0.4255, 0.2963, 0.3618], ["F", "2i", 0.4784, 0.5964, 0.3787]], "relaxed_in": "r²SCAN+rVV10", "before_relaxation": {"source": "a measured one from the Crystallography Open Database", "space_group": "P-1", "cell": {"a": 8.059, "b": 8.433, "c": 9.81, "alpha": 111.69, "beta": 91.08, "gamma": 99.63}, "sites": [["N", "2i", 0.1219, 0.0532, 0.8399], ["N", "2i", 0.2033, 0.9058, 0.0327], ["N", "2i", 0.2374, 0.7998, 0.7789], ["H", "2i", 0.0158, 0.4538, 0.1569], ["H", "2i", 0.0589, 0.4801, 0.3247], ["H", "2i", 0.064, 0.2867, 0.8826], ["H", "2i", 0.1587, 0.3282, 0.6764], ["H", "2i", 0.2028, 0.5404, 0.2345], ["H", "2i", 0.2139, 0.0018, 0.252], ["H", "2i", 0.2295, 0.2882, 0.2354], ["H", "2i", 0.2668, 0.1042, 0.4968], ["H", "2i", 0.272, 0.723, 0.712], ["H", "2i", 0.2921, 0.8548, 0.5402], ["H", "2i", 0.409, 0.8499, 0.2944], ["H", "2i", 0.4396, 0.6334, 0.8543], ["H", "2i", 0.4801, 0.3425, 0.9079], ["Cu", "1a", 0, 0, 0], ["Si", "1h", 0.5, 0.5, 0.5], ["C", "2i", 0.1028, 0.4531, 0.2277], ["C", "2i", 0.1116, 0.1983, 0.8126], ["C", "2i", 0.166, 0.2238, 0.6901], ["C", "2i", 0.1992, 0.9344, 0.7444], ["C", "2i", 0.2327, 0.0923, 0.5853], ["C", "2i", 0.2486, 0.9462, 0.611], ["C", "2i", 0.2583, 0.924, 0.1702], ["C", "2i", 0.2773, 0.8065, 0.9185], ["C", "2i", 0.3748, 0.8353, 0.1966], ["C", "2i", 0.3942, 0.7085, 0.937], ["C", "2i", 0.4417, 0.7234, 0.077], ["O", "2i", 0.1475, 0.2857, 0.1801], ["F", "2i", 0.302, 0.5199, 0.5496], ["F", "2i", 0.4223, 0.3033, 0.3652], ["F", "2i", 0.4754, 0.5965, 0.3814]]}}, "measured": ["Measured at 150 K: a = 8.059 Å, b = 8.433 Å, c = 9.810 Å, α = 111.69°, β = 91.08° and γ = 99.63° (Casellas et al., Acta Crystallographica E, 2005; COD 2205854). The relaxed volume is 4.7% smaller. In the measured cell, the relaxed fractional coordinates put every atom but H within 0.14 Å of its measured place, and every H within 0.28 Å. A measured place of H is often rough, above all where it was found with X-rays, which hardly see H and put it too near the atom that it is bonded to."], "notes_on_the_results": {"notes": ["DFT reaches this structure both by itself and after a learned potential has taken the relaxation's first steps. No distortion of lower symmetry was looked for, except any that an order of spins or orbitals brings, so the crystal may be unstable against one.", "The strongest bonds, judged by their lengths, form separate CuC₂₂O₂N₆H₂₆ and SiF₆ groups, and the shortest contact between those is H–F at 1.71 Å. Between atoms other than H it is N–F at 2.71 Å.", "The formation energy is relative to N₂ molecules, H₂ molecules, fcc Cu, diamond Si, graphite, O₂ molecules and F₂ molecules.", "The NH₄F in the mixture lies 11 meV per atom below a measured form, which is in space group P6_3mc (COD 2107259).", "The magnetic order is undecided, since the lowest states are too close to rank with confidence. The spins lie 7.9 Å or more apart and hardly couple, so they would be paramagnetic at all but the lowest temperatures.", "The band gap runs from the top of the valence bands at the zone-boundary point k = (0.5, −0.5, 0) in the majority spin to the bottom of the conduction bands at the zone-boundary point k = (0, 0.5, −0.5) in the other. The least direct gap within one spin lies at the zone-boundary point k = (0.5, −0.5, 0.5). Here k is in the reciprocal axes of the conventional cell."]}, "run_times": {"relaxation_and_ground_state": ["The learned potential PET-MAD, first guess at the structure, which DFT may not use (64 atoms): 39 s on 4 vCPUs (AMD EPYC).", "r²SCAN+rVV10 single point, 17 runs: from 8 s (64 atoms, 18 k-points, light settings) to 20 s (128 atoms, 12 k-points, spin-polarised, light settings) on 16 vCPUs (AMD EPYC), summing to 4.5 min.", "r²SCAN+rVV10 relaxation, 5 runs (spin-polarised): from 38 s (64 atoms, 12 k-points, 10 steps) to 89 s (128 atoms, 40 k-points, 2 steps) on 16 vCPUs (AMD EPYC), summing to 5.0 min.", "r²SCAN+rVV10 single point with band energies, 2 runs (64 atoms, 80 k-points, spin-polarised): 56 s (bands at 81 k-points) and 88 s (bands at 95 k-points) on 16 vCPUs (AMD EPYC).", "Together these used 3.2 vCPU-hours."]}}